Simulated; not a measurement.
{"formula": "MgAl2O4", "space_group": "Fd-3m", "property": "the band gap in LAK, TASK, mTASK or HLE17, semilocal stand-ins for a hybrid", "method": {"name": "a meta-GGA made for gaps, starting from the crystal as relaxed in r²SCAN", "program": "VASP 6.6.1", "settings": {"functional": "HLE17"}, "run_in": "HLE17", "in_general": "Each meta-GGA is self-consistent on the ground state's structure and magnetic order, without spin–orbit coupling. In our tests against measured gaps, mean errors for s–p semiconductors and wide-gap insulators were: TASK +0.1 and −0.5 eV, mTASK +0.4 and +0.5, LAK −0.2 and −2.4, HLE17 −0.3 and −1.7, and r²SCAN −0.6 and −2.5. All were low for oxides with empty d shells, and TASK averaged −0.7 in oxides and fluorides. VASP gives the levels, and our own scripts find the band edges. Any check in GPAW calls Libxc through a wrapper of our own for LAK and HLE17, and makes some of its PAW files afresh.", "caveats": ["HLE17's authors scaled its exchange and correlation empirically, partly to match semiconductors' measured band gaps, and this crystal may have been among those used."]}, "structure": {"origin_choice": 2, "cell": {"a": 8.084}, "sites": [["Mg", "8a", 0.125, 0.125, 0.125], ["Al", "16d", 0.5, 0.5, 0.5], ["O", "32e", 0.2636, 0.2636, 0.2636]], "relaxed_in": "r²SCAN", "starting_structure": "a measured one from the Crystallography Open Database"}, "values": {"band_gap_in_HLE17_in_eV": 6.53, "excess_of_the_least_direct_gap_over_the_band_gap_in_HLE17_in_eV": 0}, "notes_on_the_results": {"notes": ["Band gap in HLE17, by VASP, on the structure that r²SCAN gave: 6.53 eV, direct, at Γ.", "Band gap in r²SCAN itself, by our DFT code in the ground state: 6.20 eV, indirect, from a point near k = (0.24, 0.24, 0.05) to Γ. Here k is in the reciprocal axes of the conventional cell."]}, "run_times": {"this_calculation": ["VASP, HLE17 ground state and band-edge search (14 atoms, 4×4×4 k-mesh): 2.2 min on 16 vCPUs (AMD EPYC)."]}}